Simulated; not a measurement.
{"formula": "MnRhTeO6", "space_group": "P-31c", "property": "magnetic ordering temperature, exchange couplings and magnons", "method": {"name": "r²SCAN linear response, with a classical Monte Carlo", "program": "The DFT code and UppASD 6.0.2"}, "notes": ["The spins are turned slightly, with all the electrons free to relax, and the energy is mapped on E = −Σ J e·e over pairs of unit vectors, so a positive J favours parallel spins.", "The response leaves out the U with which the crystal was relaxed.", "The Curie–Weiss temperature is much rougher than an ordering temperature, and can have the wrong sign where couplings compete.", "A coupling's neighbours are the number of such pairs that an atom of its first site has, on average.", "The values leave out spin–orbit coupling.", "The remaining notes are on the crystal's structure and ground state.", "The magnetic orders were compared without spin–orbit coupling, which is strong on Rh, and can change which is lowest.", "r²SCAN+U can choose the wrong magnetic order, or give one to a crystal that really has none."], "caution": "Some of these results are doubtful; see the notes after them.", "values": {"curie_temperature_K": 248, "mean_field_temperature_K": 289, "curie_weiss_temperature_K": 289, "model_keeps_the_order": true, "magnon_bandwidth_meV": 58, "spin_wave_stiffness_meV_Å2": 259, "exchange_stiffness_pJ_per_m": 4.1, "mean_spins_with_what_they_induce_μB": {"Mn": 4.0}, "chief_couplings": [{"pair": "Mn–Mn", "distance_Å": 4.51, "neighbours": 2, "J_meV": 8.1}, {"pair": "Mn–Mn", "distance_Å": 5.11, "neighbours": 6, "J_meV": 2.2}, {"pair": "Mn–Mn", "distance_Å": 6.82, "neighbours": 6, "J_meV": 5.7}, {"pair": "Mn–Mn", "distance_Å": 6.82, "neighbours": 6, "J_meV": 0.9}, {"pair": "Mn–Mn", "distance_Å": 8.86, "neighbours": 6, "J_meV": 0.36}, {"pair": "Mn–Mn", "distance_Å": 9.94, "neighbours": 12, "J_meV": 0.12}]}, "structure": {"cell": {"a": 5.114, "c": 9.011}, "sites": [["Mn", "2b", 0, 0, 0], ["Rh", "2c", "1/3", "2/3", 0.25], ["Te", "2d", "2/3", "1/3", 0.25], ["O", "12i", 0.0075, 0.3564, 0.6321]], "relaxed_in": "r²SCAN+U (U = 1.7 eV on Mn)", "starting_structure": "a calculated one from the Alexandria database"}, "ground_state": {"method": "r²SCAN+U", "program": "dft", "energy_above_hull_meV_per_atom": 33, "magnetic_order": "ferrimagnetic"}, "notes_on_the_results": {"notes": ["An oxide or a halide without a gap is often a false metal, whose couplings can be far from the real crystal's.", "In this calculation it is a metal. The moment on Rh (0.27 μB) counts as induced, and not as a spin. Induced moments are by Hirshfeld's partitioning.", "All of one atom's couplings add up to: Mn +74.7 meV. The model fades them out between 12 and 24 Å, and each sum is of the faded ones, though the chief couplings are given whole.", "In the model this order is stable against every small turn, so no spiral, canting or other order lies lower.", "The magnons are from linear spin-wave theory without anisotropy. Their stiffness is the geometric mean of three principal values that run from 240 to 310 meV Å². The higher magnons would be broadened by the electrons' spin flips.", "The response is on a k-mesh of 500 points, with a smearing of 0.1 eV.", "A metal's distant couplings converge slowly. In our test on 142 metals of up to 16 atoms, by the force theorem, a k-mesh 1.5 times as fine, with the couplings faded out by 36 Å, changed the mean-field temperature by a median 1%. It changed those stiffnesses and magnon speeds that we would give as values by a median 3%, and one in ten by over 14%, and it reversed the order's stability against small turns in 9 of the metals.", "The remaining notes are on the crystal's structure and ground state.", "The crystal comes out as a metal with its U, which suits insulators: a U favours moments, and an order of charges or orbitals that would open a gap can be missed."]}, "run_times": {"this_property": ["r²SCAN single point (18 atoms, 75 k-points, spin-polarised, light settings): 26 s on 16 vCPUs (AMD EPYC).", "r²SCAN single point with exchange couplings (18 atoms, 500 k-points, spin-polarised): 9.9 min on 16 vCPUs (Intel Xeon).", "UppASD, classical Heisenberg Monte Carlo temperature scan with the model's ground state and spin waves (2 spins and 574 couplings per cell, supercells of some thousands of spins): 3.5 min on 2 vCPUs (AMD EPYC).", "Together these used 2.9 vCPU-hours."]}}